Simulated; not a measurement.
{"molecule": "TeHPh", "what": "The cross section and rate for the ionisation of hydrido(phenyl)tellurium by electrons, with its polarisability, in the gas", "formula": "C6H6Te", "ligands": {"Ph": "phenyl"}, "about": "Each species is calculated as one molecule in vacuum, in its lowest form found. Molecules are chosen to fill series, and some have never been made.", "series": ["The ions of MHPh, in the gas", "The ions of TePhX, in the gas", "The ions of TeHX, in the gas", "The ions of TeH₂₋ₙPhₙ, in the gas"], "method": {"structure": "The lowest form found of the neutral, a singlet, from starts that the learned potential OrbMol-v2 proposed. It was relaxed in ωB97X-D3(BJ), in PySCF.", "cross_section": "The binary-encounter-Bethe (BEB) model of Kim and Rudd (Phys. Rev. A 50, 3954), a formula with no fitted constant, on the binding and kinetic energies of Hartree–Fock orbitals from PySCF 2.15.1. Those are in def2-TZVP. The level with the largest share (93%) of the orbital that ωB97X-D3(BJ)'s ion lacks is moved to ωB97M-V's vertical ionisation energy, as is any that lies above that, and the others keep Hartree–Fock's energies, which are often too deep. The rates depend strongly on those levels, so they're rougher than the peak. It's the total over all the ions that a collision gives, but leaves out excitation followed by autoionisation. Orbitals of like energies are listed together. Atoms beyond Ne have that basis uncontracted, and SBKJC core potentials, after Huo and Kim (Chem. Phys. Lett. 319, 576). Ionisation from those cores is left out.", "on_G₀W₀'s_levels": "The same sum, on ωB97X-D3(BJ)'s orbitals in that basis, with their binding energies from PySCF's G₀W₀ (density-fitted, by analytic continuation), and with no level moved. Each estimates a band of the photoelectron spectrum, without spin–orbit coupling, though beyond about 20 eV a real band often breaks up into satellites. Levels that DFT puts deeper than 40 eV only keep DFT's energies, and are marked so. A level's make-up is Löwdin's, in the free atoms' orbitals.", "dipole_and_polarisability": "ωB97M-V without its VV10 term, in PySCF, with all electrons in x2c-TZVPPall and diffuse functions. The polarisability is the electronic part alone, from the dipole in small static fields."}, "checks_against_measurements": ["On 13 measured peak cross sections of main-group molecules (etchants, CO2 and halides of Si, Ga, Ge and Sn), BEB on Hartree–Fock's levels is off by a mean of 1.54 Å² (20.6%), and it misses the limits that were set beforehand (20% in values, 50% in their differences, and 85% of those with the right sign). Its mean signed error is -9.8%, and its largest is 3.71 Å². Its differences between related molecules are 38% off, and 10 of the 11 that are clearly not zero have the right sign. On those 13, BEB on G₀W₀'s levels is off by 22.7%, and misses the limits too. On 7 more (alcohols, oxides of nitrogen and C2H2), which are too few to judge, the two are off by 12.5% and 20.6%, or 16.1% and 19.5% with a rough value for SiMe4.", "The rates, and the cross sections away from the peak, aren't checked.", "On 240 measured photoelectron bands up to 20 eV, of 50 small closed-shell molecules with no metal (matched in order), G₀W₀ is off by a mean of 0.24 eV (1.6%) and at most 1.0 eV, which passes the limit of 3% that was set beforehand. On 58 measured first bands of closed shells, many with heavy atoms, G₀W₀ is off by a mean of 0.15 eV (1.3%) and at most 0.5 eV, which passes the limit of 3% that was set beforehand. Radicals' aren't checked.", "On 16 measured polarisabilities (of hydrides, halides, three metallocenes and OsO4), ωB97M-V is off by a mean of 0.31 Å³ (3.6%), which passes the limit of 6% that was set beforehand, as do its trends. It had no case like this one, so this counts as unchecked."], "vertical_ionisation_energy_eV": {"ωB97M-V": 8.28, "PBE0-D3(BJ)": 8.22, "r²SCAN-D4": 8.18, "B2GP-PLYP-D3(BJ)": 8.23, "CCSD(T)": 8.31}, "Hartree–Fock_orbitals_[binding_eV,kinetic_eV,electrons]": [[8.4, 12.4, 2, "moved to the ionisation energy"], [9.4, 27.6, 4], [11.3, 23.1, 2], [12.9, 22.6, 2], [13.7, 37.4, 2], [14.1, 22.9, 2], [15.1, 31.7, 2], [16.2, 32.2, 2], [17.2, 33.3, 2], [17.2, 39.4, 2], [19.0, 26.4, 2], [21.3, 26.5, 2], [22.7, 38.8, 2], [23.2, 26.3, 2], [27.8, 41.5, 4], [31.5, 39.0, 2], [306.1, 435.9, 12]], "BEB_cross_section_Å²": {"10 eV": 0.805, "12 eV": 2.21, "15 eV": 4.51, "20 eV": 8.35, "30 eV": 13.6, "50 eV": 17.5, "70 eV": 18.0, "100 eV": 17.1, "200 eV": 13.1, "500 eV": 7.51, "1000 eV": 4.51}, "its_peak": {"eV": 66, "Å²": 18.0}, "BEB_rate_coefficient_for_Maxwellian_electrons_m³_per_s": {"kT = 2 eV": {"value": 1.1e-15, "with_the_methods'_highest_and_lowest_ionisation_energies": [1.1e-15, 1.1e-15]}, "kT = 3 eV": {"value": 6.6e-15, "with_the_methods'_highest_and_lowest_ionisation_energies": [6.5e-15, 6.7e-15]}, "kT = 5 eV": {"value": 3.4e-14, "with_the_methods'_highest_and_lowest_ionisation_energies": [3.4e-14, 3.4e-14]}, "kT = 10 eV": {"value": 1.5e-13, "with_the_methods'_highest_and_lowest_ionisation_energies": [1.5e-13, 1.5e-13]}}, "on_G₀W₀'s_levels": {"G₀W₀_levels_[binding_eV,kinetic_eV,electrons,make-up]": [[8.2, 12.9, 2, "98% Te 5p"], [9.4, 29.5, 4, "92% C 2p"], [10.8, 26.8, 2, "45% C 2p, 40% Te 5p"], [12.1, 21.7, 2, "32% Te 5p, 32% C 2p"], [12.5, 38.0, 2, "69% C 2p, 30% H 1s"], [13.0, 26.3, 2, "87% C 2p"], [13.8, 29.4, 2, "62% C 2p, 22% H 1s"], [14.7, 33.0, 2, "72% C 2p, 25% H 1s"], [15.2, 39.5, 2, "95% C 2p"], [15.6, 34.5, 2, "43% C 2p, 37% H 1s"], [17.2, 26.6, 2, "56% C 2p, 27% H 1s"], [18.9, 33.5, 2, "45% C 2p, 21% C 2s"], [19.8, 39.4, 2, "52% C 2p, 30% C 2s"], [20.3, 21.2, 2, "45% Te 5s, 28% C 2p"], [23.7, 41.7, 4, "58% C 2s, 27% C 2p"], [26.5, 39.5, 2, "72% C 2s"], [280.0, 435.4, 12, "99% C 1s", "DFT's"]], "BEB_cross_section_Å²": {"10 eV": 0.823, "12 eV": 2.28, "15 eV": 4.96, "20 eV": 9.38, "30 eV": 15.3, "50 eV": 19.5, "70 eV": 19.9, "100 eV": 18.8, "200 eV": 14.4, "500 eV": 8.19, "1000 eV": 4.91}, "its_peak": {"eV": 64, "Å²": 20.0}, "BEB_rate_coefficient_for_Maxwellian_electrons_m³_per_s": {"kT = 2 eV": 1.1e-15, "kT = 3 eV": 7.1e-15, "kT = 5 eV": 3.7e-14, "kT = 10 eV": 1.6e-13}, "agreement": "Its first level, at 8.20 eV, is 1% below ωB97M-V's vertical ionisation energy without its spin–orbit shift. Its peak is 11% above that on Hartree–Fock's levels, and its rate at kT = 3 eV is 9% above theirs."}, "in_ωB97M-V": {"dipole_moment_D": 1.32, "mean_polarisability_Å³": 16.6}, "atoms_in_ωB97X-D3(BJ)_Å": "Te 0.000 0.000 0.000; H -1.009 -1.024 -0.820; C 1.456 0.934 -2.520; C 2.454 0.936 -3.497; C 3.484 -0.005 -3.447; C 3.517 -0.949 -2.419; C 2.521 -0.954 -1.441; C 1.483 -0.015 -1.491; H 0.651 1.672 -2.557; H 2.426 1.678 -4.300; H 4.266 -0.002 -4.212; H 4.324 -1.687 -2.377; H 2.548 -1.692 -0.635", "run_times": ["ωB97X-D3(BJ) relaxations of a neutral species, with its vibrations, and its single points in four functionals and with spin–orbit coupling, and its ions at that structure, its Hartree–Fock orbitals and its dipole in small fields, in PySCF (13 atoms): 293 s on 8 vCPUs (AMD EPYC).", "ωB97X-D3(BJ) single points of a neutral and its cation, with the neutral's Hartree–Fock orbitals and G0W0 levels, in PySCF (13 atoms): 89 s on 8 vCPUs (AMD EPYC)."]}